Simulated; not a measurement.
{"formula": "HfTiSi2", "space_group": "Pmc2_1", "property": "orbital make-up of the electronic states", "method": {"name": "r²SCAN, with Löwdin's projections of the states", "program": "our DFT code", "known_error": "In our tests on 61 crystals, our DFT code and VASP agreed within 0.05 eV on a centre and 1 point on a share nine times in ten, but another choice of orbitals often changes a share by 10 to 60% of itself, and typically moves a centre by 0.1 eV, or by 0.3 for an early metal's d and 0.7 for a metal's p."}, "notes": ["Our DFT code projects the states on free atoms' orbitals, made orthogonal by Löwdin's method, and our own script averages over energy, so counts and shares are approximate.", "A shell's centre is the mean energy of the middle 80% of its filled states, over all its element's atoms, and its marks are the means around their 10% and 90% points. Its count includes its share of the bonds, so a formally empty shell has one too.", "Energies are from the Fermi level, and states are counted down to −17 eV. A shell may have gaps between its marks, so its centre is a mean and needn't be a level. Weight in a distant band can pull a mark far out, and the centre too.", "Densities of states are of both spins, and are converged to about 5%, except beside narrow peaks and in dips. Those at the Fermi level are averaged over about 0.1 eV, so beside a steep edge they take in its tail.", "The rest of the states lies in shells that aren't named, such as most elements' outer s, or in no orbital, as between the atoms. Most metals' empty p shells aren't projected on, so their neighbours' counts and shares take in part of that weight.", "These states are calculated without spin–orbit coupling, which would split Hf 5d."], "values": {"filled_shells": {"Hf 5d": {"electrons_per_atom": 3.4, "centre_eV": -2.81, "lower_mark_eV": -7.4, "upper_mark_eV": -0.7}, "Ti 3d": {"electrons_per_atom": 3.0, "centre_eV": -1.91, "lower_mark_eV": -5.3, "upper_mark_eV": -0.5}, "Si 3p": {"electrons_per_atom": 2.9, "centre_eV": -4.07, "lower_mark_eV": -8.1, "upper_mark_eV": -1.8}}, "states_at_the_fermi_level_per_eV_per_atom": 0.22, "mean_states_per_eV_per_atom_in_ranges_from_the_fermi_level": {"−1.5 to 0 eV": 0.48, "−0.3 to 0 eV": 0.25, "0 to 0.3 eV": 0.28, "0 to 1.5 eV": 0.57}, "shares_at_the_fermi_level_percent": {"Ti 3d": 52, "Hf 5d": 30, "Si 3p": 11, "the rest": 7}, "states_at_the_fermi_level_per_eV_per_atom_of_its_element": {"Hf 5d": 0.27, "Ti 3d": 0.47, "Si 3p": 0.048}}, "structure": {"cell": {"a": 3.703, "b": 5.122, "c": 6.718}, "sites": [["Hf", "2a", 0, 0.1218, 0], ["Ti", "2b", 0.5, 0.3747, 0.3514], ["Si", "2a", 0, 0.3958, 0.6314], ["Si", "2b", 0.5, 0.1144, 0.7179]], "relaxed_in": "r²SCAN", "starting_structure": "a calculated one from the Alexandria database"}, "ground_state": {"method": "r²SCAN", "program": "our DFT code", "energy_above_hull_meV_per_atom": 29, "magnetic_order": "none"}, "notes_on_the_results": {"notes": ["Within 1.5 eV of the Fermi level the density of states, per eV and atom and averaged over about 0.1 eV, is highest (0.99) at the upper end of that range. Within 1.5 eV of the Fermi level it is lowest (0.20) at −0.05 eV.", "The remaining notes are on the crystal's structure and ground state.", "Another structure of this formula, one from OQMD in space group Pmn2_1, lies 17 meV per atom below the crystal."]}, "run_times": {"this_property": ["Our DFT code, r²SCAN single point with density of states (8 atoms, 420 k-points, 2,340-point k-mesh for the density of states): 75 s on 16 vCPUs (Intel Xeon)."]}}